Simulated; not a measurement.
{"formula": "InGa2N3", "space_group": "Cc", "property": "electronic permittivity and Born charges", "method": {"name": "HSE06 perturbation theory, with the ions held, on the structure from r²SCAN", "program": "dft", "known_error": "In our tests of HSE06 on 19 crystals without moments, the electronic permittivity was typically 2% from the measured one, and at worst 35% too low."}, "notes": ["The indices and the reflectance, at normal incidence, hold well below the gap and above the vibrations, and the polarisability is by Clausius and Mossotti's relation. A single permittivity is a mean over directions, and the single index and the reflectance follow from the mean electronic permittivity. The principal indices are listed lowest first, and the birefringence is their spread.", "Tensors have x along a and y in the plane of a and b, and a Born tensor is that of the atom at its site's listed position, with a row for each direction of the field. An element's sites are numbered in the structure's order.", "The structure's stability wasn't tested in HSE06.", "The remaining notes are on the crystal's structure and ground state.", "The gap in r²SCAN is typically 20 to 30% too narrow, by our tests."], "caution": "Some of these results are doubtful; see the notes after them.", "structure": {"cell": {"a": 5.701, "b": 9.916, "c": 5.679, "beta": 109.04}, "sites": [["In", "4a", 0, 0.0869, 0], ["Ga", "4a", 0.0009, 0.4173, 0.9982], ["Ga", "4a", 0.4985, 0.2455, 0.9978], ["N", "4a", 0.359, 0.4033, 0.1035], ["N", "4a", 0.3635, 0.2354, 0.6303], ["N", "4a", 0.3991, 0.0815, 0.1325]], "relaxed_in": "r²SCAN", "starting_structure": "a calculated one from the Alexandria database"}, "values": {"electronic_permittivity": 5.82, "refractive_index": 2.41, "principal_refractive_indices": [2.404, 2.412, 2.418], "birefringence": 0.014, "reflectance_below_the_gap": 0.171, "electronic_polarisability_Å3_per_formula_unit": 11.2, "electronic_permittivity_tensor": [[5.83, 0, 0.03], [0, 5.82, 0], [0.03, 0, 5.8]], "born_charges_e": [{"site": "In", "mean": 2.86, "tensor": [[2.87, 0.03, 0], [0.04, 2.89, 0.06], [-0.01, -0.09, 2.83]]}, {"site": "Ga1", "mean": 2.73, "tensor": [[2.74, -0.16, -0.04], [0.13, 2.72, 0.01], [-0.02, -0.01, 2.73]]}, {"site": "Ga2", "mean": 2.74, "tensor": [[2.73, 0.13, 0.04], [-0.16, 2.73, -0.08], [0.05, 0.11, 2.76]]}, {"site": "N1", "mean": -2.78, "tensor": [[-2.9, 0.13, -0.01], [0.12, -2.79, -0.07], [-0.05, -0.05, -2.66]]}, {"site": "N2", "mean": -2.77, "tensor": [[-2.81, 0.13, -0.05], [0.14, -2.67, -0.09], [-0.04, -0.03, -2.83]]}, {"site": "N3", "mean": -2.78, "tensor": [[-2.63, 0, 0.06], [0.02, -2.88, 0], [0.08, 0.02, -2.83]]}]}, "measured": ["Measured on InGa2N3 (alloy, P63mc): electronic permittivity 5.48 (film, NIR-UV spectroscopic ellipsometry)."], "ground_state": {"method": "r²SCAN", "program": "dft", "energy_above_hull_meV_per_atom": 37, "magnetic_order": "none"}, "notes_on_the_results": {"notes": ["Those differ slightly, which adds to the error of any difference between the runs, and can by itself fail a check.", "The field's k-mesh was a little too coarse. So HSE06's response is corrected by two thirds of the change that r²SCAN shows from that mesh to a converged one, since HSE06's electronic permittivity changed by about that share in our tests. Uncorrected, the mean electronic permittivity is 5.70.", "Where the gap without exact exchange is narrow or closed, as it is here, HSE06's electronic permittivity can be far off.", "The remaining notes are on the crystal's structure and ground state.", "Another structure of this formula, one from the Materials Project in space group Cmc2_1, lies 25 meV per atom below the crystal."]}, "run_times": {"this_property": ["HSE06 single point (12 atoms, 60 k-points): 23 s on 16 vCPUs (AMD EPYC).", "HSE06 DFPT permittivity and Born charges with their ground state (12 atoms, 60 k-points): 11 min on 16 vCPUs (AMD EPYC).", "r²SCAN DFPT permittivity and Born charges with their ground state (12 atoms, 60 k-points): 62 s on 16 vCPUs (AMD EPYC).", "r²SCAN DFPT permittivity and Born charges with their ground state (12 atoms, 160 k-points, 900-point k-mesh for the density and further k-points of its own for the field's response): 3.2 min on 16 vCPUs (AMD EPYC).", "Together these used 4.1 vCPU-hours."]}}